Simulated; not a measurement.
{"formula": "Zn4SeS3", "space_group": "R3m", "property": "point defect", "of": {"defect": "interstitial Se"}, "method": {"name": "r²SCAN supercell at one k-point, searched from several starting structures in PBEsol, corrected for its size, and set against HSE06's band edges", "program": "VASP 6.6.1, with our DFT code for the band edges and the permittivity, and pydefect 0.10.1 for the correction", "known_error": "This sort of defect wasn't checked systematically, but donors' levels deeper than 0.1 eV were 0.4 eV from measured ones on average, and anion vacancies' 0.6 eV; formation energies were 0.5 eV off for Schottky and Frenkel pairs, nearly all in halides, and a like calculation of neutral oxygen vacancies was 0.8 eV off."}, "notes": ["The remaining notes are on the crystal's structure and ground state.", "The gap in r²SCAN is typically 20 to 30% too narrow, by our tests."], "caution": "Some of these results are doubtful; see the notes after them.", "values": {"host_band_gap_eV": 2.72, "stable_charges": [2, 1, 0], "transition_levels": [{"charges": "+2/+1", "above_valence_band_eV": 0.09, "below_conduction_band_eV": 2.63}, {"charges": "+1/0", "above_valence_band_eV": 0.4, "below_conduction_band_eV": 2.32}], "formation_energy_with_fermi_level_at_valence_band_top_eV": {"+2": 2.39, "+1": 2.48, "0": 2.88, "-1": 6.21, "-2": 8.82}, "formation_energy_with_fermi_level_in_mid_gap_eV": 2.88, "growth_for_these_energies": {"favours_the_defect": "most", "chemical_potentials_from_elements_at_0_K_eV": {"Se": 0.0}, "in_equilibrium_with": ["the phases into which the crystal would decompose, in its place", "elemental Se"]}, "opposite_growth": {"chemical_potentials_from_elements_at_0_K_eV": {"Se": -1.7}, "in_equilibrium_with": ["the phases into which the crystal would decompose, in its place", "elemental Zn", "solid ZnS from the Materials Project"], "adds_to_formation_energy_eV": 1.7}, "unpaired_electrons": {"+2": 0, "+1": 1, "0": 0}, "capture_of_a_carrier": {"charge_before": 1, "captures": "electron", "zero_phonon_line_eV": 2.32, "relaxation_energy_eV": 0.46, "mean_phonon_energy_meV": 24, "huang_rhys_factor": 18.9, "classical_barrier_to_nonradiative_capture_eV": 1.86, "emission_peak_if_radiative_eV": 1.85, "emission_width_at_300_K_eV": 0.38}}, "structure": {"cell": {"a": 3.859, "c": 37.837}, "sites": [["Zn", "3a", 0, 0, 0], ["Zn", "3a", 0, 0, 0.2445], ["Zn", "3a", 0, 0, 0.4963], ["Zn", "3a", 0, 0, 0.748], ["Se", "3a", 0, 0, 0.3092], ["S", "3a", 0, 0, 0.0615], ["S", "3a", 0, 0, 0.558], ["S", "3a", 0, 0, 0.8097]], "relaxed_in": "r²SCAN", "starting_structure": "a calculated one from the Alexandria database"}, "ground_state": {"method": "r²SCAN", "program": "our DFT code", "energy_above_hull_meV_per_atom": 10, "magnetic_order": "none"}, "notes_on_the_results": {"notes": ["Charges from +2 to −2 were calculated, in a supercell of 56 atoms whose images lie 10.2 Å apart. There, at one mean-value k-point, away from Γ, VASP relaxed 23 defect structures with PBEsol, and then, with r²SCAN, the best at each charge that the defect held. A relaxation stops, often at its first step in the second functional, once it is predicted to gain under 4 meV more in the first or 8 meV in the second, and that gain is counted. One that runs out of steps may have up to 50 meV left. The size correction (after Kumagai and Oba) uses a static permittivity of 8.8.", "Aligned by the mean electrostatic potential, HSE06's valence-band top lies 0.37 eV below r²SCAN's, and its conduction-band bottom 0.21 eV above r²SCAN's, whose gap is 2.14 eV with the supercell's settings. Unless it is said below, a deep level stays put while those edges move, so its depth changes by that edge's shift.", "No negative state was found to be stable in the gap (though the crossing (0/−2) lies only 0.25 eV inside the conduction band).", "At a charge of 0, it has 1 Zn at 2.27 Å, 1 S at 2.39 Å and 1 Se at 2.58 Å, and one Zn atom has moved 0.8 Å away from it. At a charge of +1, with one unpaired electron and 80% of the atoms' spin on two Se and one S, it has 1 S at 2.30 Å, 1 Zn at 2.32 Å and 1 Se at 2.53 Å, and one Zn atom has moved 0.8 Å away from it. At a charge of +2, it has 1 Zn at 2.36 Å and 2 Se at 2.38 to 2.40 Å, and one Zn atom has moved 1.3 Å away from it.", "At a charge of −2 it or the atoms near it can rearrange, but the best such structure that was found misses being stable by 0.50 eV where it comes nearest: it has 4 Zn at 2.30 to 2.51 Å.", "These energies put the crystal 10 meV per atom above its competing phases of other formulas, which is within the functional's error, so it is taken as level with them, which narrows the chemical potentials' range or fixes them.", "At a charge of +1 the defect can capture an electron from the conduction-band bottom, which frees 2.32 eV. The atoms then move, by 4.0 amu^½ Å in mass-weighted distance, and give 0.46 eV to phonons, so the emission peaks at 1.85 eV. Of that relaxation, 0.11 eV is the correction for the cell's size, mostly for the ions' polarisation beyond it. The motion and its forces are only those within the cell. By the forces that set off that motion, the phonons' mean energy is 24 meV, and so the Huang–Rhys factor is 19. That makes the band 0.25 eV wide at half its height in the cold, and 0.38 eV at 300 K. The two states' parabolas cross 1.9 eV up, which is the classical barrier to capture without light. Any error in HSE06's gap passes into these energies. Stiff modes rule the phonons' mean energy, so the Huang–Rhys factor is a lower bound. In our tests in GaN, this method's emission peaks were 0.15 to 0.9 eV too low.", "That near the valence-band top, and at so high a charge, (+2/+1) may not lie in the gap at all, given the error of the correction for the cell's size.", "The level (+2/+1) lies inside r²SCAN's own valence band, and would leave the gap if it moved with that edge to HSE06's. Each charge's spin was chosen in PBEsol, at a k-point that splits degenerate levels, so a higher one may be the true one. Only its likeliest places were calculated, so a lower one may have been missed. Only the nearest neighbours are listed, so longer bonds may be left out. HSE06 often makes so wide a gap too narrow, by a few tenths of an eV or, in the widest, by over 2 eV, so levels may lie further from one edge or both than is given, and one just inside the true gap may be missed. The edges' error also passes into the formation energies of charged states, and of those with a shallow or localised carrier."]}, "run_times": {"this_property": ["Our DFT code, r²SCAN single point (8 atoms, 100 k-points): 6 s on 4 vCPUs (AMD EPYC).", "Our DFT code, HSE06 single point (8 atoms, 100 k-points): 10 min on 16 vCPUs (AMD EPYC).", "Our DFT code, r²SCAN single point with band energies (8 atoms, 128 k-points, bands at 4 k-points): 7 s on 4 vCPUs (Intel Xeon 6975P-C).", "Our DFT code, r²SCAN DFPT Γ-point phonons, permittivity and Born charges with their ground state (8 atoms, 98 k-points, 392-point k-mesh for the density and further k-points of its own for the field's response): 34 s on 16 vCPUs (AMD EPYC).", "pydefect, finite-size charge corrections, 20 runs: 2 to 4 s each on 4 vCPUs (AMD EPYC), summing to 51 s.", "Its runs, timed or not, include those on the perfect crystal, and any on an element, but not those behind its hull of competing phases."]}}